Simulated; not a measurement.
{"material": "amorphous B₆₀N₃₃H₇ at 2.142 g/cm³", "family": "covalent amorphous films", "design": {"base": "B", "second": "H", "second_percent": 7, "third": "N", "third_percent": 33, "fourth": null, "fourth_percent": 0, "packing": 69}, "nominal_atomic_percent": {"B": 60.0, "H": 7.0, "N": 33.0}, "method": "One cell of this glass, which learned potentials quenched from the melt and DFT then relaxed. One cell's values scatter about the glass's. Springs hindered gas molecules from forming while it was hot, and where there is Si they also hinder any O from bonding to C or H. The density is an input. So fast a quench leaves far more dangling bonds than a real film has, and the composition may really crystallise or unmix. VASP then calculated the cells in r²SCAN+rVV10 at one k-point, without spin. A cell counts as relaxed if no force is over 0.15 eV/Å. A learned potential proposes how the ions follow a strain or a field, and directions in which it slides are pinned. That can leave one cell's modulus a fifth too high. The moduli are Voigt's averages, an upper bound. Neighbours are counted within 0.4 Å of the sum of their covalent radii but not across four-membered rings, and their means are over the atoms other than hydrogen. The mean bond length averages each kind of bond's median, and leaves out bonds to hydrogen. The formation energy is from the elements' crystals and molecules, whose runs had their own cutoff and k-meshes, with no correction. The electrons' responses are plain r²SCAN's. The spectrum is of independent electrons on a finer mesh, with the empty bands raised by HSE06's shift. The index is at 633 nm, from ε∞ in a finite field, with that spectrum's dispersion. A defect's absorption can pull a cell's index below √ε∞.", "check_against_measurements": {"summary": "Against measurements on deposited films, at their measured densities, this method's mean error, and its root-mean-square error in a change, were: Young's modulus 15% high and 31% (9 cases, and 4 with no value); index 31% high and 76% (10 cases, and 7 with no value); dielectric constant κ 4% low and 23% (13 cases, and 1 with no value). Over amorphous materials of all sorts, they were 1% high and 2% for 50 bond lengths, and 1% high and 13% for 53 coordination numbers. The index did no better than predicting no change. No formation energy or thermal conductivity was compared.", "properties": {"Young's modulus": {"bar": "missed, with an error in a change of 31%, against a bar of 22% and 143% for predicting no change", "least_change_taken_as_resolved": "37%"}, "dielectric constant κ": {"bar": "missed, with an error in a change of 23%, against a bar of 15% and 40% for predicting no change", "least_change_taken_as_resolved": "27%"}, "mean bond length": {"bar": "missed, with an error in a change of 2.7% among films, against a bar of 2% and 22% for predicting no change", "least_change_taken_as_resolved": "4%"}, "mean coordination number": {"bar": "missed, with an error in a change of 13% (15% among films), against a bar of 10% and 69% for predicting no change", "least_change_taken_as_resolved": "17%"}}, "failed": {"refractive index": "an error in a change of 76%, against a bar of 3.5% and 18% for predicting no change"}}, "atoms_in_the_cell": {"B": 64, "H": 7, "N": 35}, "density_g_per_cm3": 2.142, "youngs_modulus_gpa": 206.894, "mean_coordination": 3.778, "mean_bond_length_angstrom": 1.583, "formation_energy_ev_per_atom": -0.525, "pressure_gpa": 3.072, "bulk_modulus_gpa": 118.999, "shear_modulus_gpa": 85.477, "failures": [], "structure_from_the_learned_potential": {"cubic_cell_side_angstrom": 9.732, "positions_angstrom": {"B": [[4.827, 2.236, 8.698], [3.24, 8.473, 6.967], [2.132, 3.092, 3.375], [8.298, 3.913, 7.659], [2.32, 7.573, 4.847], [5.667, 5.899, 2.079], [3.892, 1.442, 2.607], [6.318, 3.843, 0.508], [9.532, 7.735, 4.594], [9.287, 7.716, 0.62], [7.875, 4.129, 0.99], [5.984, 2.161, 6.178], [8.183, 9.27, 8.847], [9.496, 3.719, 0.219], [8.369, 8.532, 6.631], [2.958, 8.824, 2.33], [6.189, 5.308, 6.374], [8.714, 2.647, 1.302], [3.215, 3.772, 9.199], [0.914, 5.74, 4.186], [6.509, 1.756, 2.201], [7.963, 9.648, 1.48], [8.031, 6.784, 8.416], [1.224, 8.137, 2.583], [4.017, 4.477, 0.784], [0.13, 5.904, 2.015], [5.998, 3.415, 4.012], [2.346, 7.307, 8.737], [0.152, 3.921, 8.252], [8.928, 5.382, 0.701], [2.211, 4.564, 4.289], [3.665, 9.448, 9.264], [1.224, 4.845, 5.684], [2.544, 5.192, 0.425], [7.612, 1.174, 7.034], [5.885, 3.803, 7.001], [0.078, 3.072, 2.672], [0.939, 7.518, 6.751], [3.864, 7.612, 3.012], [0.97, 4.742, 1.082], [4.41, 0.361, 5.743], [5.237, 7.768, 5.521], [7.129, 1.665, 9.532], [8.098, 5.337, 2.345], [7.423, 2.883, 6.69], [7.371, 5.462, 7.572], [6.579, 3.804, 5.462], [0.041, 4.366, 6.663], [6.688, 9.62, 5.234], [8.859, 9.192, 2.872], [5.305, 9.483, 1.452], [7.981, 4.596, 6.086], [1.08, 5.308, 7.678], [4.405, 3.684, 3.753], [1.492, 4.233, 9.169], [2.909, 2.092, 9.46], [7.127, 7.482, 3.694], [3.893, 7.342, 0.893], [8.082, 3.562, 2.629], [1.416, 0.813, 2.9], [4.214, 5.969, 4.901], [1.131, 4.624, 2.8], [9.252, 4.655, 3.454], [9.351, 4.852, 5.103]], "H": [[3.118, 1.934, 5.161], [7.567, 4.591, 8.521], [2.306, 0.689, 5.925], [1.948, 1.741, 0.331], [3.804, 4.336, 8.327], [3.979, 2.753, 6.84], [6.655, 8.042, 0.849]], "N": [[3.693, 4.753, 4.372], [0.552, 9.458, 2.915], [7.846, 0.062, 6.076], [9.424, 7.74, 6.012], [3.618, 7.218, 4.359], [5.342, 4.728, 1.15], [2.988, 6.607, 0.066], [5.258, 6.291, 5.78], [2.812, 0.492, 2.62], [8.67, 6.599, 9.661], [6.575, 8.946, 1.288], [3.52, 2.75, 3.086], [4.581, 6.822, 2.078], [6.034, 2.647, 9.46], [2.929, 8.614, 8.359], [6.904, 6.234, 2.795], [2.135, 8.069, 6.146], [7.653, 1.455, 1.196], [8.84, 9.058, 0.341], [4.914, 2.696, 7.252], [8.475, 8.068, 3.682], [6.897, 2.789, 3.083], [3.2, 1.089, 5.701], [6.294, 8.275, 4.629], [1.27, 6.751, 7.932], [4.088, 8.818, 0.778], [7.645, 0.863, 8.459], [7.994, 8.166, 7.939], [1.117, 7.3, 4.029], [5.224, 1.042, 2.141], [3.886, 1.149, 9.006], [5.682, 0.956, 5.356], [4.506, 8.763, 6.332], [1.069, 2.161, 3.19], [0.411, 7.3, 1.69]]}}, "structure_relaxed_by_dft": {"cubic_cell_side_angstrom": 9.732, "positions_angstrom": {"B": [[4.935, 2.158, 8.646], [3.174, 8.441, 6.949], [2.186, 3.025, 3.362], [8.209, 3.994, 7.688], [2.301, 7.502, 4.816], [5.642, 5.907, 2.063], [3.909, 1.327, 2.623], [6.327, 3.788, 0.527], [9.496, 7.729, 4.598], [9.283, 7.736, 0.636], [7.857, 4.104, 1.031], [6.003, 2.169, 6.153], [8.241, 9.302, 8.856], [9.491, 3.683, 0.259], [8.341, 8.566, 6.625], [2.798, 8.735, 2.503], [6.198, 5.313, 6.295], [8.706, 2.617, 1.323], [3.059, 3.83, 9.322], [0.946, 5.678, 4.117], [6.507, 1.701, 2.205], [8.012, 9.637, 1.487], [7.996, 6.842, 8.413], [1.172, 8.117, 2.674], [4.12, 4.396, 0.629], [9.711, 5.947, 2.061], [6.021, 3.321, 4.055], [2.236, 7.426, 8.764], [0.08, 3.82, 8.206], [8.813, 5.412, 0.726], [2.298, 4.586, 4.074], [3.686, 9.483, 9.181], [1.345, 4.645, 5.467], [2.34, 5.342, 0.314], [7.635, 1.185, 7.033], [6.048, 3.857, 7.106], [0.117, 3.063, 2.612], [0.883, 7.512, 6.746], [3.864, 7.597, 2.945], [0.878, 4.798, 1.1], [4.378, 0.376, 5.81], [5.191, 7.771, 5.525], [7.178, 1.647, 9.551], [8.037, 5.329, 2.395], [7.466, 2.927, 6.658], [7.405, 5.516, 7.517], [6.631, 3.817, 5.479], [0.521, 4.216, 6.712], [6.67, 9.625, 5.228], [8.825, 9.178, 2.91], [5.373, 9.44, 1.349], [8.023, 4.639, 6.034], [0.926, 5.402, 7.982], [4.444, 3.592, 3.742], [1.332, 4.275, 9.258], [2.868, 2.102, 9.509], [7.081, 7.484, 3.711], [3.929, 7.406, 0.812], [8.069, 3.533, 2.654], [1.386, 0.786, 2.934], [4.249, 5.948, 4.802], [1.173, 4.616, 2.721], [9.283, 4.638, 3.46], [9.442, 4.798, 5.156]], "H": [[3.092, 1.978, 5.282], [7.535, 4.736, 8.552], [2.276, 0.755, 6.072], [1.904, 1.642, 0.309], [3.678, 4.315, 8.391], [4.052, 2.934, 6.9], [6.738, 8.04, 0.738]], "N": [[3.775, 4.747, 4.214], [0.498, 9.454, 3.062], [7.827, 0.092, 6.068], [9.395, 7.788, 6.013], [3.601, 7.196, 4.302], [5.348, 4.735, 1.108], [2.885, 6.693, 0.09], [5.238, 6.275, 5.748], [2.785, 0.418, 2.627], [8.589, 6.625, 9.686], [6.653, 8.915, 1.241], [3.564, 2.649, 3.109], [4.584, 6.841, 1.996], [6.052, 2.593, 9.485], [2.818, 8.693, 8.32], [6.838, 6.196, 2.84], [2.124, 7.91, 6.138], [7.673, 1.429, 1.215], [8.927, 9.102, 0.336], [4.993, 2.78, 7.274], [8.427, 8.027, 3.691], [6.903, 2.724, 3.109], [3.178, 1.126, 5.814], [6.253, 8.294, 4.647], [1.152, 6.815, 7.997], [4.287, 8.795, 0.527], [7.695, 0.896, 8.45], [7.992, 8.211, 7.949], [1.063, 7.216, 4.048], [5.241, 0.96, 2.123], [3.87, 1.231, 8.984], [5.651, 0.977, 5.396], [4.45, 8.758, 6.34], [1.072, 2.165, 3.185], [0.362, 7.309, 1.717]]}}, "run_times": ["melt and quenches on learned NEPs in LAMMPS, and an anneal on PET-MAD-S 1.6, 6 runs (106 atoms): 5,815 to 6,552 s each on 4 vCPUs (AMD EPYC).", "r²SCAN+rVV10 relaxation in VASP, 5 runs (106 atoms): 503 to 1,187 s each on 16 vCPUs (AMD EPYC).", "r²SCAN response to a field in VASP, 3 runs (106 atoms): 731 to 1,023 s each on 16 vCPUs (AMD EPYC).", "r²SCAN+rVV10 force constants in VASP, 3 runs (106 atoms): 444 to 1,522 s each on 16 vCPUs (AMD EPYC, Intel Xeon).", "r²SCAN+rVV10 elastic constants in VASP, 5 runs (106 atoms): 809 to 1,852 s each on 16 vCPUs (AMD EPYC).", "HSE06 levels in VASP, 3 runs (106 atoms): 63 to 101 s each on 16 vCPUs (AMD EPYC).", "r²SCAN optical spectrum in VASP, 3 runs (106 atoms): 161 to 199 s each on 16 vCPUs (AMD EPYC, Intel Xeon)."]}